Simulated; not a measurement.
{"formula": "BaPdTe", "space_group": "P6_3/mmc", "property": "relaxed structure and formation energy", "method": {"name": "r²SCAN+rVV10", "program": "dft", "known_error": "On compounds with a large volume per atom in our tests, it missed measured formation enthalpies by 0.06 eV per atom and volumes by 1.7% on average. Its competing phases and elements may have used one too. Put on one zero, their energies agreed within 0.13 meV per atom in nine of ten, but about one magnetic run in fifty ended in another state."}, "notes": ["A learned potential took the relaxation's first steps, and DFT finished it. No distortion of lower symmetry was looked for, except any that an order of spins or orbitals brings, so the crystal may be unstable against one.", "The values with spin–orbit coupling rest on a further run, with no atom moved. All the others leave it out.", "The hull is built from a list of measured and predicted phases of these elements, in the same method. Most of those were relaxed by a learned potential and then loosely by DFT, which in a few left the potential's cell as it was.", "In our tests the cohesive energies of 22 transition metals missed by 0.4 eV per atom on average, and a compound carries its elements' errors in proportion.", "The formation energy is relative to bcc Ba, fcc Pd (ferromagnetic in r²SCAN+rVV10, unlike the real metal; the moments lower that metal by about 10 meV per Pd atom) and trigonal Te.", "Our list of phases has no other structure of this formula, so none was compared.", "Without spin–orbit coupling, a narrow gap in r²SCAN+rVV10 of a compound of Sb, Te, Hg or Tl can be too wide as well as too narrow."], "caution": "Some of these results are doubtful; see the notes after them.", "structure": {"cell": {"a": 4.705, "c": 9.022}, "sites": [["Ba", "2a", 0, 0, 0], ["Pd", "2c", "1/3", "2/3", 0.25], ["Te", "2d", "1/3", "2/3", 0.75]], "relaxed_in": "r²SCAN+rVV10", "before_relaxation": {"source": "a calculated one from the Alexandria database", "space_group": "P6_3/mmc", "cell": {"a": 4.75, "c": 9.221}, "sites": [["Ba", "2a", 0, 0, 0], ["Pd", "2c", "1/3", "2/3", 0.25], ["Te", "2d", "1/3", "2/3", 0.75]]}}, "values": {"formation_energy_eV_per_atom": -1.361, "energy_above_hull_meV_per_atom": 48, "cohesive_energy_eV_per_atom": 4.42, "band_gap_eV": 0.26, "gap_is_direct": false, "least_direct_gap_eV": 0.4, "density_g_per_cm3": 7.13, "volume_Å3_per_atom": 28.83, "magnetic_order": "none", "formation_energy_with_spin_orbit_eV_per_atom": -1.351, "band_gap_with_spin_orbit_eV": 0.19, "least_direct_gap_with_spin_orbit_eV": 0.34, "dimensions_of_bonding": 3, "is_polar": false, "nearest_neighbours_Å": {"Pd–Te": 2.72, "Ba–Pd": 3.53}, "neighbours": {"Ba": "6 Pd at 3.53 Å and 6 Te at 3.53 Å [BaTe₆ octahedron, angles 84 to 96°]", "Pd": "3 Te at 2.72 Å and 6 Ba at 3.53 Å [PdTe₃ trigonal plane]", "Te": "3 Pd at 2.72 Å and 6 Ba at 3.53 Å"}, "lowest_mixture_of_other_formulas": [{"formula": "BaTe", "space_group": "Fm-3m", "share_of_atoms": 0.667, "formation_energy_eV_per_atom": -2.114, "structure_is_from": "the Materials Project"}, {"formula": "Pd", "share_of_atoms": 0.333}], "energy_above_that_mixture_meV_per_atom": 48}, "notes_on_the_results": {"notes": ["With a gap as narrow as this crystal's, r²SCAN+rVV10 can put the wrong valley lowest, as it does in Ge.", "Through its 6 Te, Ba shares faces with 2 Ba, edges with 6 Ba and 6 Pd, and corners with 12 Ba (Ba–Te–Ba 135°) and 6 Pd. Through its 3 Te, Pd shares edges with 6 Ba, and corners with 6 Ba and 6 Pd (Pd–Te–Pd 120°).", "The relaxed crystal is itself among the listed phases, one from Alexandria.", "No moments survive from a start with parallel spins.", "The band gap is indirect, from Γ to M. The least direct gap lies at Γ.", "Spin–orbit coupling changes the gap by at most a third, and on average narrows the direct gaps by under a third of the least one, so the bands are taken not to be inverted by it."]}, "run_times": {"relaxation_and_ground_state": ["The learned potential PET-MAD, first guess at the structure, which DFT may not use (6 atoms): 13 s on 4 vCPUs (Intel Xeon).", "r²SCAN+rVV10 single point, 5 runs (6 atoms): from 6 s (81 k-points, light settings) to 10 s (75 k-points, spin-polarised) on 4 vCPUs (AMD EPYC), summing to 39 s.", "r²SCAN+rVV10 relaxation (6 atoms, 144 k-points, 5 steps): 14 s on 4 vCPUs (AMD EPYC).", "r²SCAN+rVV10 single point with band energies, 2 runs (6 atoms, 196 k-points): 11 s (bands at 8 k-points) and 15 s (bands at 76 k-points) on 4 vCPUs (AMD EPYC).", "r²SCAN+rVV10+SOC single point with band energies (6 atoms, 81 k-points, bands at 9 k-points): 11 s on 4 vCPUs (AMD EPYC).", "r²SCAN+rVV10+SOC single point with band energies (6 atoms, 81 k-points, with a search for the band edges over many further k-points): 8 s on 16 vCPUs (AMD EPYC).", "Together these used 9.0 vCPU-minutes."]}}